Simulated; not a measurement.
{"formula": "Ca3Sn2O7", "space_group": "Cmc2_1", "property": "Mössbauer parameters", "of": {"nucleus": "119Sn"}, "method": {"name": "r²SCAN", "program": "dft", "known_error": "In our tests its isomer shifts missed 27 measured ones by 0.12 mm/s on average, and its splittings were typically a quarter off, and too large for tin(II)."}, "notes": ["The parameters are for atoms at rest. Velocities are for the γ ray of 23.87 keV. The splitting has the sign of eQVzz, for the excited level's tabulated quadrupole moment Q of −132 mb (Stone, IAEA, INDC(NDS)-0833, 2021).", "The isomer shift is against CaSnO₃ or SnO₂, from the density at the nucleus by a straight line that is fitted to the measured shifts of 27 sites. How well it ranks similar crystals hasn't been tested.", "Spin–orbit coupling is left out, which can move the gradients at and beside Sn. In our tests it moved some heavy elements' by next to nothing, and Bi's in Bi₂Se₃ by over half.", "The remaining notes are on the crystal's structure and ground state.", "The gap in r²SCAN is typically 20 to 30% too narrow, by our tests."], "caution": "The crystal's structure or ground state is in some doubt; see the notes after the results.", "structure": {"cell": {"a": 19.661, "b": 5.561, "c": 5.72}, "sites": [["Ca", "4a", 0, 0.2362, 0], ["Ca", "8b", 0.1916, 0.2416, 0.1119], ["Sn", "8b", 0.1003, 0.2512, 0.555], ["O", "4a", 0, 0.3542, 0.5934], ["O", "8b", 0.0783, 0.0521, 0.255], ["O", "8b", 0.1212, 0.4483, 0.8524], ["O", "8b", 0.2003, 0.16, 0.5185]], "relaxed_in": "r²SCAN", "starting_structure": "a calculated one from the Materials Project"}, "values": {"sites": {"Sn": {"isomer_shift_mm_per_s": 0.12, "quadrupole_splitting_mm_per_s": 0.46, "Vzz_1e21_V_per_m2": -5.53, "asymmetry": 0.07, "Vzz_axis": "towards a neighbouring O"}}}, "ground_state": {"method": "r²SCAN", "program": "dft", "energy_above_hull_meV_per_atom": 25, "magnetic_order": "none"}, "notes_on_the_results": {"notes": ["By Löwdin's projections, Sn's valence shell holds 0.79 s and 1.52 p electrons, of which the p orbital along the axis of Vzz holds 0.52 electrons, and the two across it 0.50 each on average. These counts move charge from anions to cations, so they compare only between sites with like neighbours, and to about 0.03 electron. In our tests an imbalance of under 0.2 electron followed the gradient poorly. In a few test crystals an s electron was worth about +3.6 mm/s of shift, and a p electron −0.4.", "The remaining notes are on the crystal's structure and ground state.", "Learned potentials relaxed some other structures of this formula and put them higher, and DFT didn't calculate them, so one may still be lower."]}, "run_times": {"this_property": ["r²SCAN single point with electric field gradients (24 atoms, 160 k-points): 12 s on 16 vCPUs (AMD EPYC).", "r²SCAN single point (24 atoms, 160 k-points): 19 s on 16 vCPUs (AMD EPYC).", "Together these used 8.3 vCPU-minutes."]}}